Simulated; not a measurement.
{"formula": "NaGe2N3", "space_group": "Cmc2_1", "property": "orbital make-up of the electronic states", "method": {"name": "r²SCAN, with Löwdin's projections of the states", "program": "our DFT code", "known_error": "In our tests on 61 crystals, our DFT code and VASP agreed within 0.05 eV on a centre and 1 point on a share nine times in ten, but another choice of orbitals often changes a share by 10 to 60% of itself, and typically moves a centre by 0.1 eV, or by 0.3 for an early metal's d and 0.7 for a metal's p."}, "notes": ["Our DFT code projects the states on free atoms' orbitals, made orthogonal by Löwdin's method, and our own script averages over energy, so counts and shares are approximate.", "A shell's centre is the mean energy of the middle 80% of its filled states, over all its element's atoms, and its marks are the means around their 10% and 90% points. Its count includes its share of the bonds, so a formally empty shell has one too.", "What a shell has below the lowest energy that is counted, as in the 2s bands of N, O and F, is left out, so its count can be short.", "Energies are from the valence-band top, and states are counted down to −12 eV, or −17 for Ge 4s. A shell may have gaps between its marks, so its centre is a mean and needn't be a level. Weight in a distant band can pull a mark far out, and the centre too.", "The shares of the highest filled and the lowest empty state are means over any states that are degenerate with them. Those within 0.3 eV can differ, since a flatter band nearby can outweigh that state.", "The remaining notes are on the crystal's structure and ground state.", "The gap in r²SCAN is typically 20 to 30% too narrow, by our tests."], "caution": "Some of these results are doubtful; see the notes after them.", "structure": {"cell": {"a": 9.873, "b": 5.778, "c": 5.124}, "sites": [["Na", "4a", 0, 0.1623, 0], ["Ge", "8b", 0.1681, 0.3434, 0.4676], ["N", "4a", 0, 0.243, 0.5371], ["N", "8b", 0.2091, 0.3679, 0.1125]], "relaxed_in": "r²SCAN", "starting_structure": "a calculated one from the Materials Project"}, "values": {"filled_shells": {"Ge 4s": {"electrons_per_atom": 0.9, "centre_eV": -10.21, "lower_mark_eV": -16.2, "upper_mark_eV": -5.2}, "Ge 4p": {"electrons_per_atom": 1.3, "centre_eV": -4.21, "lower_mark_eV": -6.9, "upper_mark_eV": -1.7}, "N 2p": {"electrons_per_atom": 4.4, "centre_eV": -2.59, "lower_mark_eV": -6.9, "upper_mark_eV": -0.3}}, "shares_within_0.3_eV_of_the_valence_band_top_percent": {"N 2p": 93, "Ge 4p": 2, "the rest": 4}, "shares_within_0.3_eV_of_the_conduction_band_bottom_percent": {"Ge 4s": 24, "N 2p": 11, "Ge 4p": 1, "the rest": 64}, "shares_of_the_highest_filled_state_percent": {"N 2p": 94, "Ge 4p": 2, "the rest": 4}, "shares_of_the_lowest_empty_state_percent": {"Ge 4s": 24, "N 2p": 7, "the rest": 69}}, "ground_state": {"method": "r²SCAN", "program": "our DFT code", "energy_above_hull_meV_per_atom": 0, "magnetic_order": "none"}, "notes_on_the_results": {"notes": ["The rest of the states lies in shells that aren't named, such as most elements' outer s, or in no orbital, as between the atoms. At the conduction-band bottom it is so large that the named shells are a poor description. Most metals' empty p shells aren't projected on, so their neighbours' counts and shares take in part of that weight."]}, "run_times": {"this_property": ["Our DFT code, r²SCAN single point with density of states (12 atoms, 5×5×5 k-mesh, 11×11×11 k-mesh for the density of states): 21 s on 16 vCPUs (AMD EPYC)."]}}